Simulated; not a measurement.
{"formula": "YPtAl", "space_group": "Pnma", "property": "electric field gradients and quadrupole couplings", "method": {"name": "r²SCAN", "program": "dft", "known_error": "In our tests on 74 crystals, 83 quadrupole couplings of various elements lay typically 10% from the measured ones, and within 25% four times in five, though small ones can be far off."}, "notes": ["The gradients are for atoms at rest. Vzz is the tensor's principal value of largest size. A coupling is the size of eQVzz/h, for the isotope's tabulated quadrupole moment Q (Stone, IAEA, INDC(NDS)-0833, 2021).", "Spin–orbit coupling is left out, which can move the gradients at and beside Pt. In our tests it moved some heavy elements' by next to nothing, and Bi's in Bi₂Se₃ by over half."], "caution": "Some of these results are doubtful; see the notes after them.", "structure": {"cell": {"a": 6.909, "b": 4.424, "c": 7.695}, "sites": [["Y", "4c", 0.027, 0.25, 0.1827], ["Pt", "4c", 0.2755, 0.25, 0.8852], ["Al", "4c", 0.1463, 0.25, 0.5652]], "relaxed_in": "r²SCAN", "starting_structure": "a calculated one from the Materials Project"}, "values": {"sites": {"Y": {"Vzz_1e21_V_per_m2": 5.3, "asymmetry": 0.06}, "Pt": {"Vzz_1e21_V_per_m2": null}, "Al": {"Vzz_1e21_V_per_m2": -1.09, "asymmetry": 0.76, "Vzz_axis": "at 65° to its shortest bond (to Pt)", "isotope": "27Al", "quadrupole_coupling_size_MHz": 3.86, "highest_NQR_line_MHz": 1.06}}}, "ground_state": {"method": "r²SCAN", "program": "dft", "energy_above_hull_meV_per_atom": 0, "magnetic_order": "none"}, "notes_on_the_results": {"notes": ["In 10²¹ V/m², Vzz comes out as +30.7 (asymmetry 0.52) at Pt. That isn't given as a value, since it's what is left of large parts that cancel, on which our codes have disagreed.", "By Löwdin's projections, Al's p orbital along the axis of Vzz holds 0.88 electrons, and the two across it 0.79 each on average. These counts move charge from anions to cations, so they compare only between sites with like neighbours, and to about 0.03 electron. So small an imbalance says little about the gradient.", "At Y, a coarser mesh of k-points may change the gradient by up to a quarter, or by 0.04 × 10²¹ V/m² where it is small.", "The remaining notes are on the crystal's structure and ground state.", "Learned potentials relaxed some other structures of this formula and put them higher, and DFT didn't calculate them, so one may still be lower."]}, "run_times": {"this_property": ["r²SCAN single point with electric field gradients, 2 runs (12 atoms): 8 s (792 k-points) and 9 s (400 k-points) on 16 vCPUs (AMD EPYC).", "r²SCAN single point (12 atoms, 400 k-points): 9 s on 16 vCPUs (AMD EPYC).", "Together these used 6.9 vCPU-minutes."]}}